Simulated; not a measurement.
{"formula": "RbAg2HfBr8", "space_group": "P-1", "property": "Bader charges", "method": {"name": "r²SCAN+rVV10, with Bader's analysis of the density", "program": "our DFT code", "known_error": "In our tests on over 100 crystals, our DFT code's and VASP's mean charges of an element differed by 0.01 e in the median, and by about 0.3 e at most, in perchlorates, where our DFT code's match a calculation with all the electrons."}, "notes": ["Sites are numbered by element in the order of the structure's list, and are given only where an element's atoms differ by 0.05 e or more.", "A Bader charge is not an oxidation state: in a salt it's usually smaller, and in an alloy it also counts how the atoms share the space.", "Our own script averages the atoms' charges, and gives any maximum of the density on a bond between two like atoms of a non-metal or metalloid to those atoms.", "Electrons between the atoms, as in an electride, count as an atom's unless the density has a maximum there.", "The values leave out spin–orbit coupling."], "caution": "The crystal's structure or ground state is in some doubt; see the notes after the results.", "values": {"mean_charges_e": {"Rb": 0.87, "Ag": 0.58, "Hf": 2.33, "Br": -0.54}, "charges_of_unlike_sites_e": {"Br1": -0.65, "Br2": -0.6, "Br3": -0.54, "Br4": -0.39}, "mean_basin_volumes_Å3": {"Rb": 29.4, "Ag": 20.5, "Hf": 12.4, "Br": 35.4}}, "structure": {"cell": {"a": 6.662, "b": 6.689, "c": 8.629, "alpha": 78.73, "beta": 82.64, "gamma": 83.19}, "sites": [["Rb", "1a", 0, 0, 0], ["Ag", "2i", 0.4557, 0.5139, 0.2114], ["Hf", "1g", 0, 0.5, 0.5], ["Br", "2i", 0.0763, 0.5631, 0.7764], ["Br", "2i", 0.1745, 0.8236, 0.3585], ["Br", "2i", 0.3472, 0.2718, 0.4824], ["Br", "2i", 0.4855, 0.2139, 0.0421]], "relaxed_in": "r²SCAN+rVV10", "starting_structure": "a calculated one from the Alexandria database"}, "ground_state": {"method": "r²SCAN+rVV10", "program": "our DFT code", "energy_above_hull_meV_per_atom": 50, "magnetic_order": "none"}, "notes_on_the_results": {"notes": ["The remaining notes are on the crystal's structure and ground state.", "The crystal's relaxation moved far from the starting structure.", "The ground state's Fermi level lies about 0.3 eV below a gap of about 2.3 eV, with 1 hole between them for every 12 atoms.", "By the formula's charges, there are holes on its Ag or its anions, which r²SCAN+rVV10 may spread too far. So the real crystal may have moments or a gap, as most other salts with such holes do in our calculations."]}, "run_times": {"this_property": ["Our DFT code, r²SCAN+rVV10 single point with Bader charges (12 atoms, 280 k-points): 53 s on 16 vCPUs (Intel Xeon)."]}}